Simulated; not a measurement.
{"film": "amorphous Sn–Zn oxide (Sn:Zn = 1:1)", "defect": "one added H", "series": "Added H atoms in amorphous Sn–Zn oxide (Sn:Zn = 1:1), from site to site", "method": "Plane-wave PAW DFT in our DFT code, at the one k-point (¼, ¼, ¼) and at the film's own fixed lattice. r²SCAN found the structures, with the middle of a smooth cutoff at 330 eV in the searches and then at 540 eV. HSE06, DD-PBE0 and HISS are single points at those structures, at 510 eV. DD-PBE0 has 1/ε∞ = 0.263 of exact exchange, by the film's calculated ε∞, and HISS is a double range-separated hybrid. An even number of electrons was relaxed without spin, and then tested for a lower magnetic state in r²SCAN, but in the hybrids only at saddles with a narrow gap. \"HSE06, relaxed\" is no single point, but has each structure converged again in HSE06. At each charge DFT relaxed starting structures about the site, and for a full shell that stayed there a learned potential proposed more. The lowest form at the site was taken, which needn't be the lowest in the cell. Where hops were searched, it then settled, step by step, into any lower minimum that it reaches with its electrons kept, either over less than 0.2 eV or, if that minimum is no hop away, by a way no higher than its lowest hop. Values are for the settled form unless they say otherwise. H was searched throughout one sphere, of radius 3.5 Å about an O, so its forms lie at different places. At +1 it's a hydroxyl. At −1 it was searched as H⁻ on metal, and separately as a hydroxyl beside two electrons that metals trap within 4.2 Å of the H, and a level takes the lower of those in each method unless it says otherwise. That second search mostly began by drawing two metals together as the O between them made way, or by making room for a lone pair on any Sn, Sb or Ge. It had no learned potential, hops or settling, so how fast its form arises is unknown, and charge 0 wasn't started from it. A hop moves an O or H by over 1.5 Å to another site, or changes what an H is bonded to. It keeps any trapped electrons at every minimum and saddle on its way, and in r²SCAN has a barrier back of at least 0.15 eV. Its barrier is r²SCAN's highest saddle over the start, with no zero-point energy or correction for images. Where it has several, those within 0.1 eV of that one were tested too, and some lower ones, as where its prefactor is large. Its rate adds the waiting time over any of them that lengthens the wait by a quarter or more in some method. An untested one may still be the slowest. A rate is along that one way, and counts no time in any minimum but the start. A hop's end may fall further. A single hop may be undone, so these aren't the activation energies of diffusion. Climbing-image nudged elastic bands (NEBs) ran towards the likeliest neighbouring minima. A saddle was sought at each hump, and any that converged was relaxed down both sides, until saddles, or NEBs with no hump, joined the two ends, or a few rounds had run. The lowest hops found are given, with each sort of end in turn. Rates are from harmonic transition-state theory with quantum modes and no thermal expansion, times Skodje and Truhlar's tunnelling factor for a parabolic barrier. A prefactor is one saddle's rate divided by exp(−barrier/kT), so it includes the zero-point energy, which the barrier leaves out. Every method's rate has r²SCAN's prefactor, in which any other mode within 15 cm⁻¹ of zero counts as 15. The modes are the whole cell's, at the lower cutoff. Structures and charges are r²SCAN's. A metal counts as bonded to O and to H within 2.6 and 2.35 Å for Sn and 2.5 and 2.25 Å for Zn. A bond to O is broken or made if it passes that by 0.15 Å on both sides. Coordinates are in Å from the O, the vacant site, the H or the middle of two H.", "film's_making": "The film is modelled by 6 cubic and periodic cells of 155 atoms, with no surface and no hydrogen of their own. They're fully oxidised (Sn at +4, Zn at +2), so no cation dopes them, and they have no carriers. A learned potential cooled each from a melt, at 30 K/ps from 1,900 to 700 K, at no pressure. Its cations began mixed at random, and cells so small can't show whether they would separate. r²SCAN relaxed the cells to zero pressure, though a cube keeps a shear stress, mostly of 1 to 2 GPa, and aged them: it put a vacancy (neutral, and +2) or a proton at each O, or a hydride beside each metal atom, relaxed, undid that and relaxed again, and kept forms that were over 0.04 eV lower with no O–O or metal–metal bond. A wider search can still find lower ones. A sputtered or ALD film isn't made so, and its structure may differ.", "known_errors": "A random sample of defects was repeated, across some tens of amorphous oxides of In or Sn with various other cations. At the same structures, 55 r²SCAN barriers differed in VASP by 0.04 eV (root mean square; 5% of their mean). Against the RPA at the same structures, 227 barriers differed by 14% of their mean in r²SCAN, 8% in HSE06, 7% in DD-PBE0 and 18% in HISS (root mean squares). On average r²SCAN's were 7% lower, and HISS's 7% higher. The following tests are of the same methods in amorphous In–Ga–Zn oxides, and not in this film. At 34 sites r²SCAN's search was repeated with twice the effort and another seed. Of their 50 lowest barriers, 37 stayed within 0.05 eV. The rest moved by a median of 24%, and three several-fold, mostly as the defect began in another form. At the full cutoff and with opposite finite differences, 12 hops' r²SCAN prefactors moved by 0.08 of a decade (root mean square; 20%), but the harmonic approximation itself wasn't tested. Converged again in cells eight times as large, in r²SCAN at the lower cutoff, 61 barriers moved by 0.10 eV (root mean square; 12% of their mean), and most where the defect rearranges the film widely. Nine more had saddles whose filled level lay over r²SCAN's conduction edge or within 0.3 eV of it, and at least four of those ionised. Even with their electrons kept at the defect, the nine fell by 25% on average (17% in HSE06 at those structures), and two by over 75%. ", "lab_check": "Nothing that this method gives for defects in this film has been checked against measurements. Against six measured amorphous oxides with Sn or Mg, HSE06's gaps were on average 31% too narrow, and HISS's and DD-PBE0's 12 and 15% off (root mean squares). What follows is of the same method in oxides of In, Ga and Zn alone. We found no measurement of single hops in a film, or of H⁻'s, so only H⁺'s long-range diffusion was tested. For H⁺ in crystalline In₂O₃, HSE06's diffusivity at 450 °C was 6 times the measured one, within our bar of 30 times, but its activation energy was 44% (0.21 eV) too high, which misses our bar of 25%. In amorphous InGaZnO₄, HSE06's diffusivity (a geometric mean of eight cells) was off from four measured ones by a factor of 12 (from the logarithms' root mean square), within the bar of 30, being about 12 times too low at 100 °C and 19 times too high at 400. Its activation energy was 54% (0.44 eV) over the slope through those four, which misses the bar of 25%, and the other methods' were 46 to 68% over. The search was widened after the first comparison, in which HSE06 had a factor of 14 and 61%. The four are from one study, by way of a later paper's figure, of films rich in H whose ratio we took to be 1:1:1, and don't lie on one line: deuterium's slope up to 200 °C is 0.89 eV, and H's from 300 °C is 1.29. In crystalline ZnO, where we set no bar as measured slopes disagree, HSE06's diffusivity at 300 °C was about 85 times two measured ones, which traps may lower. Models of films' anneals and transistors' drift that were built on like calculations have missed their tests against measurements.", "cell": {"atoms": "Sn31 Zn31 O93", "side_Å": 12.39, "film's_density_g/cm³": 6.2}, "site": "cell 6, site 138, an O that was chosen at random, apart from its cell's others", "charges": [{"charge": "+1", "start": {"hydrogen_is": "a hydroxyl", "hydrogen": [{"nearest_O_Å": 0.969, "next_O_Å": 2.31, "between_those_O_Å": 3.2, "nearest_O's_metals": "Zn at 2.03 Å (5 O), Sn at 2.12 Å (6 O)", "Bader_charge_e": 0.57}]}, "search": "18 relaxations at neighbouring places, 29 NEBs and 48 saddles", "hops": [{"hop": "the proton moves to another O", "saddles_on_the_way": 2, "H_moves_Å": [1.95], "film's_change": {"furthest_move": "O by 1.06 Å", "move_over_0.5_Å": "1 O, 1 Sn and 2 Zn", "bonds_broken": "2 Sn–O and 1 Zn–O", "bonds_made": "2 Sn–O and 2 Zn–O"}, "saddle": {"its_unstable_mode_moves_most": "H", "hydrogen": [{"nearest_O_Å": 1.188, "next_O_Å": 1.25, "between_those_O_Å": 2.35, "nearest_O's_metals": "Sn at 2.01 Å (6 O), Sn at 2.08 Å (6 O)", "Bader_charge_e": 0.6}], "atoms_within_3.5_Å_of_the_moving_H_xyz": "H 0.00 0.00 0.00; O -0.82 -0.60 0.62; O 1.00 0.75 -0.01; Sn 0.65 -0.23 2.03; Zn -0.24 2.22 -0.58; O -1.67 0.77 -1.47; Zn -0.75 -0.78 -2.30; O 0.61 -1.95 -1.68; Sn -2.71 -0.08 0.15; Zn 2.87 0.04 0.12; O 2.31 -1.36 1.33; O -1.87 2.29 0.77; O 0.54 1.74 2.58; Zn 2.19 -1.18 -2.35", "imaginary_wavenumber_cm⁻¹": 990}, "end": {"hydrogen_is": "a hydroxyl", "hydrogen": [{"nearest_O_Å": 0.991, "next_O_Å": 1.77, "between_those_O_Å": 2.76, "nearest_O's_metals": "Sn at 2.06 Å (6 O), Sn at 2.12 Å (6 O)", "Bader_charge_e": 0.62}]}, "end_over_the_start_eV": {"r²SCAN": 0.05, "HSE06": 0.09, "DD-PBE0": 0.1, "HISS": 0.18, "HSE06, relaxed": 0.1}, "barrier_eV": {"r²SCAN": 0.52, "HSE06": 0.54, "DD-PBE0": 0.55, "HISS": 0.57, "HSE06, relaxed": 0.55}, "barrier's_range_across_methods": {"eV": 0.05, "percent_of_their_mean": 9}, "zero-point_change_eV": -0.11, "rates": {"100 °C": {"prefactor_THz": 230.0, "log10_of_the_rate_per_second": {"r²SCAN": 7.3, "HSE06": 7.1, "DD-PBE0": 7.0, "HISS": 6.7, "HSE06, relaxed": 6.9}, "range_in_decades": 0.7, "H's_rate_over_D's": 4.7}, "250 °C": {"prefactor_THz": 66.0, "log10_of_the_rate_per_second": {"r²SCAN": 8.8, "HSE06": 8.6, "DD-PBE0": 8.5, "HISS": 8.3, "HSE06, relaxed": 8.5}, "range_in_decades": 0.5, "H's_rate_over_D's": 3.0}, "400 °C": {"prefactor_THz": 35.0, "log10_of_the_rate_per_second": {"r²SCAN": 9.7, "HSE06": 9.5, "DD-PBE0": 9.4, "HISS": 9.3, "HSE06, relaxed": 9.4}, "range_in_decades": 0.4, "H's_rate_over_D's": 2.4}}}, {"hop": "the proton moves to another O", "saddles_on_the_way": 1, "H_moves_Å": [1.86], "film's_change": {"furthest_move": "Zn by 0.78 Å", "move_over_0.5_Å": "1 Zn", "bonds_broken": "1 Zn–O", "bonds_made": "1 Zn–O"}, "saddle": {"its_unstable_mode_moves_most": "H", "hydrogen": [{"nearest_O_Å": 1.175, "next_O_Å": 1.34, "between_those_O_Å": 2.5, "nearest_O's_metals": "Zn at 1.96 Å (4 O), Zn at 1.99 Å (5 O), Sn at 2.27 Å (6 O)", "Bader_charge_e": 0.61}], "atoms_within_3.5_Å_of_the_moving_H_xyz": "H 0.00 0.00 0.00; O -0.13 -0.91 -0.74; O 0.22 1.15 0.64; Zn -1.61 -0.01 -1.65; Zn 1.43 -0.37 -1.84; Zn 2.32 0.70 0.89; Sn -0.16 0.53 2.57; O 1.61 -0.66 2.02; O -2.41 1.51 -0.73; Zn -0.99 2.80 0.15; O -2.16 0.50 2.04; O 1.47 1.53 -2.24; O -0.23 -2.75 1.48; Sn -0.59 -3.11 -0.46; O 3.22 0.13 -0.75", "imaginary_wavenumber_cm⁻¹": 918}, "end": {"hydrogen_is": "a hydroxyl", "hydrogen": [{"nearest_O_Å": 0.999, "next_O_Å": 1.79, "between_those_O_Å": 2.76, "nearest_O's_metals": "Zn at 1.99 Å (4 O), Zn at 2.05 Å (5 O), Sn at 2.24 Å (6 O)", "Bader_charge_e": 0.62}]}, "end_over_the_start_eV": {"r²SCAN": 0.35, "HSE06": 0.3, "DD-PBE0": 0.3, "HISS": 0.29, "HSE06, relaxed": 0.3}, "barrier_eV": {"r²SCAN": 0.62, "HSE06": 0.61, "DD-PBE0": 0.62, "HISS": 0.7, "HSE06, relaxed": 0.6}, "barrier's_range_across_methods": {"eV": 0.09, "percent_of_their_mean": 15}, "zero-point_change_eV": -0.11, "rates": {"100 °C": {"prefactor_THz": 190.0, "log10_of_the_rate_per_second": {"r²SCAN": 5.9, "HSE06": 6.1, "DD-PBE0": 5.9, "HISS": 4.8, "HSE06, relaxed": 6.1}, "range_in_decades": 1.3, "H's_rate_over_D's": 4.6}, "250 °C": {"prefactor_THz": 54.0, "log10_of_the_rate_per_second": {"r²SCAN": 7.8, "HSE06": 7.9, "DD-PBE0": 7.8, "HISS": 7.0, "HSE06, relaxed": 7.9}, "range_in_decades": 0.9, "H's_rate_over_D's": 3.0}, "400 °C": {"prefactor_THz": 29.0, "log10_of_the_rate_per_second": {"r²SCAN": 8.8, "HSE06": 8.9, "DD-PBE0": 8.8, "HISS": 8.2, "HSE06, relaxed": 8.9}, "range_in_decades": 0.7, "H's_rate_over_D's": 2.4}}}, {"hop": "the proton moves to another O", "saddles_on_the_way": 1, "H_moves_Å": [3.02], "film's_change": {"furthest_move": "Sn by 0.81 Å", "move_over_0.5_Å": "1 Sn and 1 Zn", "bonds_broken": "1 Sn–O and 1 Zn–O", "bonds_made": "1 Sn–O and 1 Zn–O"}, "saddle": {"its_unstable_mode_moves_most": "H", "hydrogen": [{"nearest_O_Å": 1.0, "next_O_Å": 1.68, "between_those_O_Å": 2.59, "nearest_O's_metals": "Sn at 2.10 Å (5 O), Zn at 2.12 Å (5 O)", "Bader_charge_e": 0.57}], "atoms_within_3.5_Å_of_the_moving_H_xyz": "H 0.00 0.00 0.00; O 0.05 -0.61 -0.79; O -0.74 0.45 1.44; Zn 0.01 2.07 0.68; Sn -0.45 -2.11 0.60; Zn -1.33 0.72 -1.71; O 0.19 2.28 -1.42; O 0.68 -1.78 2.30; Zn 2.35 -1.68 -0.78; O -2.86 0.94 -0.44; Zn 0.29 0.11 3.05; O -2.39 -1.94 0.12; Zn 2.12 1.77 -1.37; O 1.95 2.34 0.66; O 2.96 0.10 -1.16; O 1.25 -3.04 -0.06; Zn -2.89 0.60 1.52", "imaginary_wavenumber_cm⁻¹": 106}, "end": {"hydrogen_is": "a hydroxyl", "hydrogen": [{"nearest_O_Å": 0.979, "next_O_Å": 1.83, "between_those_O_Å": 2.79, "nearest_O's_metals": "Zn at 1.95 Å (4 O), Zn at 2.00 Å (4 O), Zn at 2.33 Å (5 O)", "Bader_charge_e": 0.58}]}, "end_over_the_start_eV": {"r²SCAN": 0.17, "HSE06": 0.09, "DD-PBE0": 0.08, "HISS": 0.05, "HSE06, relaxed": 0.09}, "barrier_eV": {"r²SCAN": 0.72, "HSE06": 0.69, "DD-PBE0": 0.7, "HISS": 0.74, "HSE06, relaxed": 0.7}, "barrier's_range_across_methods": {"eV": 0.04, "percent_of_their_mean": 6}, "zero-point_change_eV": -0.02, "rates": {"100 °C": {"prefactor_THz": 11.0, "log10_of_the_rate_per_second": {"r²SCAN": 3.4, "HSE06": 3.7, "DD-PBE0": 3.6, "HISS": 3.1, "HSE06, relaxed": 3.7}, "range_in_decades": 0.6, "H's_rate_over_D's": 1.2}, "250 °C": {"prefactor_THz": 10.0, "log10_of_the_rate_per_second": {"r²SCAN": 6.1, "HSE06": 6.3, "DD-PBE0": 6.3, "HISS": 5.9, "HSE06, relaxed": 6.3}, "range_in_decades": 0.4, "H's_rate_over_D's": 1.1}, "400 °C": {"prefactor_THz": 9.3, "log10_of_the_rate_per_second": {"r²SCAN": 7.6, "HSE06": 7.8, "DD-PBE0": 7.7, "HISS": 7.5, "HSE06, relaxed": 7.8}, "range_in_decades": 0.3, "H's_rate_over_D's": 1.1}}}]}, {"charge": "−1", "start": {"hydrogen_is": "H on metal", "hydrogen": [{"nearest_O_Å": 2.457, "its_metals": "Zn at 1.67 Å (3 O), Zn at 1.80 Å (4 O)", "Bader_charge_e": -0.45}]}, "search": "22 relaxations at neighbouring places, 14 NEBs and 20 saddles", "ionising": "It can give electrons to the conduction band, as it becomes a hydroxyl. In r²SCAN the lowest such way found has its top 1.18 eV over the start. That is only an upper bound, and has no rate, since the band lies well over its true edge at this k-point.", "hops": [{"hop": "H moves among the metals", "saddles_on_the_way": 2, "H_moves_Å": [3.82], "film's_change": {"furthest_move": "Zn by 0.58 Å", "move_over_0.5_Å": "1 Zn", "bonds_made": "2 Zn–O"}, "saddle": {"its_unstable_mode_moves_most": "H", "hydrogen": [{"nearest_O_Å": 2.25, "its_metals": "Zn at 1.74 Å (4 O), Sn at 2.13 Å (5 O)", "Bader_charge_e": -0.43}], "atoms_within_3.5_Å_of_the_moving_H_xyz": "H 0.00 0.00 0.00; Zn -1.13 -0.28 1.30; Sn 2.05 -0.07 0.57; O 0.70 -0.07 2.14; O 1.75 0.84 -1.25; Zn -1.54 1.14 -1.62; O -0.15 -2.12 -1.39; O -2.43 -0.31 -0.69; Zn 1.03 -0.53 -2.53; O -1.68 -2.24 1.15; Sn -2.04 -2.39 -0.81; O 1.18 3.00 0.51; O -0.50 0.55 -3.18; O 2.33 -2.11 0.98; O -2.69 0.94 1.72; O 2.41 -1.65 -1.64; O -0.44 2.80 -1.85", "imaginary_wavenumber_cm⁻¹": 259}, "end": {"hydrogen_is": "H on metal", "hydrogen": [{"nearest_O_Å": 2.148, "its_metals": "Sn at 1.78 Å (5 O), Sn at 2.11 Å (6 O)", "Bader_charge_e": -0.42}]}, "end_over_the_start_eV": {"r²SCAN": 0.77, "HSE06": 0.75, "DD-PBE0": 0.76, "HISS": 0.86, "HSE06, relaxed": 0.75}, "barrier_eV": {"r²SCAN": 1.17, "HSE06": 1.2, "DD-PBE0": 1.21, "HISS": 1.34, "HSE06, relaxed": 1.2}, "barrier's_range_across_methods": {"eV": 0.18, "percent_of_their_mean": 15}, "zero-point_change_eV": -0.05, "rates": {"100 °C": {"prefactor_THz": 32.0, "log10_of_the_rate_per_second": {"r²SCAN": -2.2, "HSE06": -2.7, "DD-PBE0": -2.9, "HISS": -4.7, "HSE06, relaxed": -2.6}, "range_in_decades": 2.4, "H's_rate_over_D's": 1.4}, "250 °C": {"prefactor_THz": 25.0, "log10_of_the_rate_per_second": {"r²SCAN": 2.2, "HSE06": 1.9, "DD-PBE0": 1.7, "HISS": 0.5, "HSE06, relaxed": 1.9}, "range_in_decades": 1.7, "H's_rate_over_D's": 1.3}, "400 °C": {"prefactor_THz": 23.0, "log10_of_the_rate_per_second": {"r²SCAN": 4.6, "HSE06": 4.4, "DD-PBE0": 4.3, "HISS": 3.3, "HSE06, relaxed": 4.4}, "range_in_decades": 1.3, "H's_rate_over_D's": 1.3}}}, {"hop": "H moves among the metals", "saddles_on_the_way": 3, "H_moves_Å": [3.65], "film's_change": {"furthest_move": "Zn by 0.62 Å", "move_over_0.5_Å": "2 Zn", "bonds_made": "2 Zn–O"}, "saddle": {"its_unstable_mode_moves_most": "H", "hydrogen": [{"nearest_O_Å": 2.197, "its_metals": "Zn at 1.69 Å (3 O), Sn at 1.81 Å (6 O)", "Bader_charge_e": -0.39}], "atoms_within_3.5_Å_of_the_moving_H_xyz": "H 0.00 0.00 0.00; Zn -0.67 0.45 1.48; Sn 1.23 -0.63 -1.17; O -0.96 -0.69 -1.85; O 1.62 -0.68 1.38; O -1.87 1.63 0.32; Zn -1.61 1.04 -1.63; O 0.47 2.08 1.51; O 2.17 1.32 -0.89; O 0.94 -2.59 -0.72; Sn 2.30 1.20 1.19; Zn -1.92 -2.35 -1.47; O 1.18 -0.33 -3.15", "imaginary_wavenumber_cm⁻¹": 79}, "end": {"hydrogen_is": "H on metal", "hydrogen": [{"nearest_O_Å": 2.254, "its_metals": "Zn at 1.78 Å (4 O), Sn at 1.88 Å (6 O)", "Bader_charge_e": -0.44}]}, "end_over_the_start_eV": {"r²SCAN": 0.52, "HSE06": 0.53, "DD-PBE0": 0.54, "HISS": 0.6, "HSE06, relaxed": 0.52}, "barrier_eV": {"r²SCAN": 1.3, "HSE06": 1.36, "DD-PBE0": 1.38, "HISS": 1.49, "HSE06, relaxed": 1.35}, "barrier's_range_across_methods": {"eV": 0.19, "percent_of_their_mean": 14}, "zero-point_change_eV": 0.0, "rates": {"100 °C": {"prefactor_THz": 3.5, "log10_of_the_rate_per_second": {"r²SCAN": -5.0, "HSE06": -5.9, "DD-PBE0": -6.1, "HISS": -7.6, "HSE06, relaxed": -5.8}, "range_in_decades": 2.6, "H's_rate_over_D's": 0.9}, "250 °C": {"prefactor_THz": 3.8, "log10_of_the_rate_per_second": {"r²SCAN": 0.1, "HSE06": -0.5, "DD-PBE0": -0.7, "HISS": -1.8, "HSE06, relaxed": -0.5}, "range_in_decades": 1.8, "H's_rate_over_D's": 1.0}, "400 °C": {"prefactor_THz": 4.1, "log10_of_the_rate_per_second": {"r²SCAN": 2.9, "HSE06": 2.4, "DD-PBE0": 2.3, "HISS": 1.5, "HSE06, relaxed": 2.5}, "range_in_decades": 1.4, "H's_rate_over_D's": 1.0}}}]}], "note_on_the_runs": "A run of rough relaxations has up to four, with the time of all and the steps of the longest.", "run_times": ["rough r²SCAN relaxations of a search, in our DFT code, 11 runs (156 atoms): 167 to 889 s each on 4 vCPUs (AMD EPYC, Intel Xeon).", "rough r²SCAN bands, with their saddles and descents, in our DFT code, 43 runs (156 atoms): 163 to 4,078 s each on 4 vCPUs (AMD EPYC, Intel Xeon).", "r²SCAN saddle search and single point, in our DFT code, 6 runs (156 atoms): 443 to 657 s each on 8 vCPUs (AMD EPYC, Intel Xeon).", "single points in HSE06, DD-PBE0, HISS, with the search for lower states, in our DFT code, 10 runs (156 atoms): 36 to 58 s each on one H100.", "HSE06 saddle search and single point, in our DFT code, 5 runs (156 atoms): 28 to 42 s each on one H100.", "r²SCAN relaxation and single point, in our DFT code, 5 runs (156 atoms): 211 to 572 s each on 8 vCPUs (AMD EPYC, Intel Xeon).", "HSE06 relaxation and single point, in our DFT code, 5 runs (156 atoms): 23 to 32 s each on one H100.", "the whole cell's rough r²SCAN force constants, by finite differences, in our DFT code, 8 runs (156 atoms): 140 to 196 s each on one H100.", "single points in r²SCAN, HSE06, DD-PBE0, HISS, with the search for lower states, in our DFT code, 2 runs (156 atoms): 38 to 51 s each on one H100."]}